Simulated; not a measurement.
{"formula": "Ti5Pt", "space_group": "Cmmm", "property": "magnetic ordering temperature, exchange couplings and magnons", "method": {"name": "r²SCAN linear response, with a classical Monte Carlo", "program": "The DFT code and UppASD 6.0.2"}, "notes": ["The spins are turned slightly, with all the electrons free to relax, and the energy is mapped on E = −Σ J e·e over pairs of unit vectors, so a positive J favours parallel spins.", "The model leaves out anisotropy, which can hold a collinear order against a small gain.", "The Curie–Weiss temperature is much rougher than an ordering temperature, and can have the wrong sign where couplings compete.", "A coupling's neighbours are the number of such pairs that an atom of its first site has, on average.", "An element's sites are numbered as they come in the structure.", "The values leave out spin–orbit coupling."], "caution": "Some of these results are doubtful; see the notes after them.", "structure": {"cell": {"a": 4.392, "b": 13.716, "c": 3.299}, "sites": [["Ti", "2a", 0, 0, 0], ["Ti", "4i", 0, 0.34, 0], ["Ti", "4j", 0, 0.1725, 0.5], ["Pt", "2c", 0.5, 0, 0.5]], "relaxed_in": "r²SCAN", "starting_structure": "a calculated one from the Alexandria database"}, "values": {"neel_temperature_K": null, "mean_field_temperature_K": null, "curie_weiss_temperature_K": -331, "model_keeps_the_order": false, "magnon_bandwidth_meV": null, "mean_spins_with_what_they_induce_μB": {"Ti3": 2.04}, "chief_couplings": [{"pair": "Ti3–Ti3", "distance_Å": 3.06, "neighbours": 2, "spins": "opposed", "J_meV": -74.8}, {"pair": "Ti3–Ti3", "distance_Å": 3.3, "neighbours": 2, "spins": "opposed", "J_meV": -11.5}, {"pair": "Ti3–Ti3", "distance_Å": 4.39, "neighbours": 2, "spins": "parallel", "J_meV": 20.4}, {"pair": "Ti3–Ti3", "distance_Å": 4.5, "neighbours": 4, "spins": "parallel", "J_meV": 2.8}, {"pair": "Ti3–Ti3", "distance_Å": 4.73, "neighbours": 1, "spins": "opposed", "J_meV": 8.4}, {"pair": "Ti3–Ti3", "distance_Å": 5.49, "neighbours": 4, "spins": "opposed", "J_meV": 9.1}, {"pair": "Ti3–Ti3", "distance_Å": 6.46, "neighbours": 2, "spins": "opposed", "J_meV": -7.1}]}, "ground_state": {"method": "r²SCAN", "program": "dft", "energy_above_hull_meV_per_atom": 80, "magnetic_order": "antiferromagnetic"}, "notes_on_the_results": {"notes": ["The state that began with all its spins parallel has lost its moments, and lies 64 meV per spin above this order in r²SCAN, which is far less than parallel spins do in the model. So its spins don't follow the model, and none of these values can be relied on.", "In this calculation it is a metal.", "All of one atom's couplings add up to: Ti3 +199 meV. In such a sum each counts as positive where it favours this order. The model fades them out between 12 and 24 Å, and each sum is of the faded ones, though the chief couplings are given whole. In the model, parallel spins lie 142 meV per spin above this order, with the structure held.", "Cooled in UppASD, the model ends in another collinear order, 11 meV per spin below this order. That gain is 10.2% of the cooled state's energy. In that state the Ti3–Ti3 pairs at 3.30 Å that are opposed in this order have a mean cosine of +1.00, and the Ti3–Ti3 pairs at 5.49 Å that are opposed in this order have a mean cosine of +1.00.", "In a classical Monte Carlo (UppASD) the cooled state orders at 435 K, against 856 K in mean field. Since that state isn't the collinear order that was calculated, neither of its temperatures is given as a value. Couplings from small turns may not hold so far from the calculated order, so they suggest only that turning some spins would lower it.", "The response is on a k-mesh of 576 points, with a smearing of 0.1 eV.", "A metal's distant couplings converge slowly. In our test on 142 metals of up to 16 atoms, by the force theorem, a k-mesh 1.5 times as fine, with the couplings faded out by 36 Å, changed the mean-field temperature by a median 1%. It changed those stiffnesses and magnon speeds that we would give as values by a median 3%, and one in ten by over 14%, and it reversed the order's stability against small turns in 9 of the metals.", "The remaining notes are on the crystal's structure and ground state.", "Only some starts reach its moments, and DFT often gives such a metal moments that the real one lacks, so this one's may not be real."]}, "run_times": {"this_property": ["r²SCAN single point (12 atoms, 72 k-points, spin-polarised, light settings): 30 s on 4 vCPUs (Intel Xeon).", "r²SCAN single point with exchange couplings (12 atoms, 576 k-points, spin-polarised): 12 min on 16 vCPUs (Intel Xeon).", "UppASD, classical Heisenberg Monte Carlo temperature scan with the model's ground state (4 spins and 2,352 couplings per cell, supercells of some thousands of spins): 6.5 min on 4 vCPUs (AMD EPYC).", "Together these used 3.7 vCPU-hours."]}}